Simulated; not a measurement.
{"formula": "SrCuScTe2S", "space_group": "Cmcm", "property": "spin–orbit splittings at the band edges", "method": {"name": "r²SCAN with spin–orbit coupling", "program": "dft", "known_error": "In our tests on 11 semiconductors with no atom heavier than tellurium, r²SCAN's split-off energies were typically 5% under the measured ones (in Carrier and Wei, arXiv:cond-mat/0403409), while its gaps are usually too narrow, and its spin splittings have had only one test against measurement (Sakano et al., arXiv:1205.3005)."}, "notes": ["The bands, and so the gap, were made self-consistent with spin–orbit coupling, with no atom moved.", "The crystal has an inversion, which with time reversal keeps every level twofold, so no band's spins are split.", "Coordinates of k are in the reciprocal axes of the conventional cell.", "The remaining notes are on the crystal's structure and ground state.", "r²SCAN puts Cu's and Ag's filled d levels too high, so such a compound's gap is typically 0.6 to 1.1 eV too narrow, and can close."], "caution": "Some of these results are doubtful; see the notes after them.", "values": {"r²SCAN_gap_without_the_coupling_eV": 0.56, "r²SCAN_gap_with_the_coupling_eV": 0.46, "valence_top_at": "Γ", "conduction_bottom_at": "zone-boundary point k = (0, 1, 0)", "valence_spin_splitting_meV": 0, "valence_spin_splitting_coefficient_α_eV_Å": 0, "conduction_spin_splitting_meV": 0, "conduction_spin_splitting_coefficient_α_eV_Å": 0}, "structure": {"cell": {"a": 4.111, "b": 14.204, "c": 10.253}, "sites": [["Sr", "4c", 0, 0.2769, 0.25], ["Cu", "4c", 0, 0.5184, 0.25], ["Sc", "4a", 0, 0, 0], ["Te", "8f", 0, 0.3602, 0.5586], ["S", "4c", 0, 0.9373, 0.25]], "relaxed_in": "r²SCAN", "starting_structure": "a calculated one from the Open Quantum Materials Database"}, "ground_state": {"method": "r²SCAN", "program": "dft", "energy_above_hull_meV_per_atom": 45, "magnetic_order": "none"}, "notes_on_the_results": {"notes": ["Without the coupling, the valence edge at Γ has three levels within 254 meV. With it, the second pair of levels there lies 154 meV lower than the first, and the third 378 meV lower. The closest fit to one threefold level has a split-off energy of 245 meV. That doesn't count as a value, since without the coupling another level lies only 112 meV beyond them, and may be among those pairs.", "Without the coupling, the conduction edge isn't a threefold level that lies clear of the other bands, so it gets no split-off energy."]}, "run_times": {"this_property": ["r²SCAN+SOC single point with band energies (12 atoms, 81 k-points, with a search for the band edges over many further k-points): 28 s on 16 vCPUs (AMD EPYC)."]}}